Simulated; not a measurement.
{"material": "amorphous SiO₂/largely crystalline HfO₂ with an oxide layer of 75% P and 25% Ge", "family": "dipole layers between amorphous silica and largely crystalline hafnia", "design": {"dopant": "P", "codopant": "Ge", "share": 25}, "added_cations_1e14_per_cm2": {"Ge": 1.81, "P": 5.44}, "method": "Learned potentials made this structure. NEP89 quenched the two films, and PET-MAD relaxed them, and then, with every mass set to 25 u, melted the middle of the stack at 5000 K, held it at 3200 K for 4.5 ps, cooled it to 1400 K in 9 ps and then to 100 K, and relaxed it. r²SCAN at 500 eV (PAW, Γ point, dipole correction) then relaxed it for up to 12 steps, towards 0.12 eV/Å. Atoms tagged 0 stayed where the potentials put them, and those tagged 2 moved as one body. The undoped stacks' and crystalline oxides' values were calculated beforehand in the DFT code, with the same PAW files. A threshold shift is the vacuum step of a blank, which is the same stack with a layer of HfO₂, less this stack's. In trials with P alone, no chain of bonds joined the silica to the hafnia in 3 of 16 cells. The shift of such a cell is that of two separate faces with the oxide between them, and not of a bonded gate stack.", "check_against_measurements": "This method missed its check: for six elements, differences between mean shifts were 0.32 V off, where 0.25 was allowed and predicting no change gives 0.44. That supports a large change's direction, and not its size. The other quantities are unchecked. No measured shift was compared for Ge. No measured shift was compared for P.", "limits": "There is no silicon channel, gate metal or fixed charge, and the layer was put at the interface by hand. The potentials have no explicit long-range electrostatics. PET-MAD's energies favour large dipoles more than r²SCAN's do, so it probably exaggerates differences between layers. The slab's free faces can set its gap. The melt's height is fixed by an assumed volume for each oxide, which the added thickness mostly repeats.", "note": "This is one small glass. Its step scatters from glass to glass by 0.6 to 1.2 V, depending on the layer, so only the mean of many is a prediction. A state's shares are as the DFT code divides it among the atoms, and another division would give other shares.", "zero_of_the_shifts": "The blank only adds HfO₂ to HfO₂, which should shift nothing, yet its vacuum step lies 0.26 ± 0.05 V from that of the stack with no layer, for an unknown cause. So the zero of these shifts is unsure by about that much, and those from the blank were mostly more negative than the measured ones. This layer's mean shift is negative from the blank and positive from the stack with no layer, so the calculation doesn't show which way it moves a threshold.", "threshold_shift_of_all_cells_V": {"mean": -0.185, "standard_error": 0.107, "cells": 119, "mean_from_the_stack_with_no_layer": 0.08}, "r2SCAN": {"vacuum_step_hafnia_less_silica_eV": -0.311, "slab_gap_eV": 4.219, "highest_filled_state_shares": {"Si": 0.0, "O": 0.96, "Hf": 0.04, "P": 0.0, "Ge": 0.0}, "lowest_empty_state_shares": {"Si": 0.08, "O": 0.64, "Hf": 0.08, "P": 0.05, "Ge": 0.15}, "threshold_shift_V": -1.467, "largest_force_left_eV_per_angstrom": 0.111, "dopants": {"Ge": {"effective_coordination_number": 4.21, "oxygen_bond_angstrom": 1.786, "share_of_its_oxygens_on_Si": 0.11, "share_of_its_oxygens_on_Hf": 0.56}, "P": {"effective_coordination_number": 3.84, "oxygen_bond_angstrom": 1.535, "share_of_its_oxygens_on_Si": 0.23, "share_of_its_oxygens_on_Hf": 0.45}}, "Si_O_Si_bridges": 45, "oxygens_on_one_Si": 6, "O_O_bonds": 0}, "structure_from_the_learned_potentials": {"cell_angstrom": [10.5, 10.5, 30.0], "elements": "Si O O Si O O O O O O O O O O Si O O O O Si O Si O Si O O O Si O O Si O Si Si O O O O O Si O O Si Si Si Si Si O O O O O O Si Si O O O Si Si Si Si O O O O O O Si Si O O O O O Hf O O Hf Hf O O O Hf Hf O Hf O Hf O O Hf O O O O O O O O O O Hf Hf O Hf O Hf Hf Hf O O Hf O O O O O O O O Hf O O O O O O Hf O O Hf O Hf Hf O Hf O Hf Hf Hf O O O P O O O O P O O O Ge O O O O P O O O O O P P O P O Ge O", "tags": "011000001100101101111111010100100110011011101011111001101100001100000110122221121212221222111222221221211121111121112211121121211222111122212122111111111111111111111111111", "positions_angstrom": [[5.218, 5.362, 7.931], [1.249, 6.669, 11.963], [8.369, 3.727, 9.332], [4.324, 3.213, 6.042], [1.137, 1.319, 5.857], [6.629, 0.207, 6.06], [0.399, 10.289, 8.012], [4.559, 6.758, 7.372], [3.229, 5.033, 11.689], [1.68, 1.523, 12.148], [2.836, 3.386, 5.4], [2.194, 7.564, 6.588], [0.857, 8.551, 10.083], [7.838, 1.337, 8.177], [1.072, 3.063, 9.165], [8.958, 6.273, 9.822], [4.456, 1.588, 6.17], [8.891, 8.954, 9.493], [4.723, 7.035, 11.709], [8.081, 1.567, 12.287], [7.011, 7.617, 10.804], [4.236, 9.991, 9.36], [3.26, 0.518, 10.161], [5.432, 3.201, 12.564], [0.028, 6.51, 5.439], [8.019, 1.441, 10.683], [10.154, 7.907, 7.593], [0.554, 8.09, 11.629], [5.563, 3.87, 5.166], [4.366, 4.037, 7.464], [0.6, 2.508, 12.855], [4.326, 9.26, 6.219], [7.028, 4.199, 5.867], [9.406, 4.955, 9.049], [9.455, 7.9, 11.798], [3.38, 8.829, 8.584], [7.637, 2.713, 6.076], [5.151, 9.38, 10.53], [4.257, 2.25, 11.958], [1.472, 2.885, 6.136], [2.758, 8.074, 14.619], [6.087, 8.923, 12.945], [5.741, 8.275, 11.519], [0.607, 7.782, 6.269], [1.912, 5.35, 12.558], [0.201, 0.11, 6.39], [8.551, 7.688, 10.472], [5.743, 4.449, 11.599], [9.545, 2.214, 12.577], [6.836, 2.458, 12.812], [6.025, 0.291, 14.632], [1.792, 2.91, 7.728], [9.182, 0.542, 6.079], [4.669, 5.538, 11.091], [8.643, 2.115, 9.357], [9.522, 5.233, 7.489], [4.994, 5.532, 9.514], [2.323, 2.914, 10.164], [10.381, 8.952, 8.825], [7.81, 1.194, 6.575], [5.103, 0.162, 6.612], [3.623, 8.076, 7.158], [0.415, 4.517, 9.492], [10.294, 2.029, 9.335], [5.194, 0.178, 8.22], [0.514, 9.245, 5.555], [6.644, 5.122, 7.163], [0.252, 3.848, 5.663], [9.777, 5.136, 5.902], [2.935, 1.774, 11.124], [0.942, 4.069, 12.581], [8.309, 4.967, 5.18], [1.955, 3.975, 19.253], [5.453, 8.4, 23.01], [5.454, 5.681, 22.825], [1.956, 6.935, 24.407], [1.956, 5.682, 22.825], [9.572, 9.331, 17.16], [10.138, 8.407, 19.237], [5.451, 1.68, 24.399], [0.25, 9.718, 20.872], [3.701, 0.387, 24.763], [2.487, 6.599, 16.611], [7.202, 9.517, 23.296], [0.204, 4.272, 23.313], [1.95, 3.155, 23.017], [6.009, 2.739, 17.34], [7.2, 2.827, 24.833], [8.95, 1.68, 24.401], [8.953, 3.158, 23.02], [6.928, 9.554, 21.2], [3.836, 0.232, 18.195], [0.499, 1.849, 20.595], [7.202, 8.081, 24.829], [1.946, 0.431, 22.812], [8.957, 5.686, 22.831], [8.95, 0.433, 22.812], [1.955, 8.402, 23.009], [0.406, 6.826, 20.304], [0.201, 2.826, 24.834], [5.451, 0.429, 22.811], [6.692, 5.785, 14.168], [3.703, 4.27, 23.305], [2.079, 0.444, 20.742], [1.409, 8.369, 18.17], [9.08, 5.667, 20.724], [3.705, 8.083, 24.828], [1.897, 5.407, 20.561], [0.861, 2.555, 18.57], [5.537, 5.029, 20.439], [8.498, 7.505, 20.107], [3.61, 9.719, 21.222], [5.454, 6.933, 24.408], [4.879, 3.935, 13.953], [0.157, 4.488, 21.219], [3.905, 1.367, 19.958], [7.2, 0.385, 24.768], [3.706, 5.638, 24.78], [3.716, 4.649, 21.2], [7.329, 1.704, 20.685], [4.419, 1.672, 17.071], [3.704, 9.518, 23.292], [5.712, 6.833, 19.811], [0.806, 2.284, 14.441], [7.204, 5.638, 24.786], [5.581, 10.093, 19.013], [8.954, 8.404, 23.018], [5.7, 3.694, 18.975], [9.143, 0.897, 20.625], [5.454, 3.154, 23.014], [0.211, 5.639, 24.789], [1.95, 1.68, 24.4], [8.568, 5.545, 16.315], [5.676, 0.63, 20.782], [6.784, 8.413, 19.384], [7.333, 4.653, 21.218], [0.205, 9.52, 23.294], [0.198, 0.385, 24.769], [8.956, 6.937, 24.414], [8.654, 7.698, 16.17], [7.203, 4.272, 23.311], [7.264, 8.0, 17.519], [3.701, 2.827, 24.829], [0.208, 8.083, 24.827], [9.426, 5.285, 17.565], [8.579, 9.976, 19.24], [3.752, 8.624, 17.608], [10.469, 4.189, 17.405], [9.527, 1.649, 18.615], [0.652, 1.285, 15.605], [7.962, 0.092, 12.968], [7.756, 8.884, 14.763], [4.439, 6.215, 15.106], [8.811, 0.419, 17.521], [1.883, 0.537, 18.724], [2.217, 5.647, 14.21], [1.085, 9.183, 12.705], [2.955, 6.608, 19.069], [2.96, 6.643, 15.132], [7.318, 1.265, 17.228], [10.429, 7.796, 14.994], [1.37, 10.447, 15.194], [8.633, 4.931, 18.848], [5.812, 4.375, 16.152], [5.605, 5.057, 14.811], [6.906, 9.851, 13.939], [1.45, 1.922, 16.703], [2.686, 7.598, 17.97], [9.677, 1.09, 15.9], [1.088, 8.873, 14.428], [9.958, 6.765, 17.753]]}, "structure_after_r2SCAN": {"cell_angstrom": [10.5, 10.5, 30.0], "elements": "Si O O Si O O O O O O O O O O Si O O O O Si O Si O Si O O O Si O O Si O Si Si O O O O O Si O O Si Si Si Si Si O O O O O O Si Si O O O Si Si Si Si O O O O O O Si Si O O O O O Hf O O Hf Hf O O O Hf Hf O Hf O Hf O O Hf O O O O O O O O O O Hf Hf O Hf O Hf Hf Hf O O Hf O O O O O O O O Hf O O O O O O Hf O O Hf O Hf Hf O Hf O Hf Hf Hf O O O P O O O O P O O O Ge O O O O P O O O O O P P O P O Ge O", "tags": "011000001100101101111111010100100110011011101011111001101100001100000110122221121212221222111222221221211121111121112211121121211222111122212122111111111111111111111111111", "positions_angstrom": [[5.218, 5.362, 7.931], [1.351, 6.537, 11.861], [8.4, 3.707, 9.336], [4.324, 3.213, 6.042], [1.137, 1.319, 5.857], [6.629, 0.207, 6.06], [0.399, 10.289, 8.012], [4.559, 6.758, 7.372], [3.33, 4.921, 11.642], [1.712, 1.425, 12.108], [2.836, 3.386, 5.4], [2.194, 7.564, 6.588], [0.91, 8.487, 10.018], [7.838, 1.337, 8.177], [1.093, 3.035, 9.173], [9.007, 6.26, 9.822], [4.456, 1.588, 6.17], [8.921, 8.946, 9.535], [4.833, 6.931, 11.752], [8.172, 1.448, 12.293], [7.119, 7.587, 10.906], [4.284, 9.937, 9.369], [3.308, 0.44, 10.173], [5.51, 3.074, 12.521], [0.028, 6.51, 5.439], [8.104, 1.377, 10.683], [10.154, 7.907, 7.593], [0.702, 7.988, 11.57], [5.563, 3.87, 5.166], [4.366, 4.037, 7.464], [0.678, 2.418, 12.868], [4.326, 9.26, 6.219], [7.028, 4.199, 5.867], [9.437, 4.936, 9.054], [9.605, 7.853, 11.803], [3.38, 8.829, 8.584], [7.637, 2.713, 6.076], [5.207, 9.263, 10.502], [4.309, 2.156, 11.921], [1.472, 2.885, 6.136], [3.027, 7.926, 14.571], [6.115, 8.9, 12.975], [5.806, 8.212, 11.558], [0.607, 7.782, 6.269], [2.015, 5.243, 12.514], [0.201, 0.11, 6.39], [8.641, 7.663, 10.52], [5.828, 4.318, 11.545], [9.617, 2.12, 12.617], [6.891, 2.299, 12.795], [6.328, 0.122, 14.773], [1.792, 2.91, 7.728], [9.182, 0.542, 6.079], [4.772, 5.452, 11.094], [8.669, 2.094, 9.358], [9.522, 5.233, 7.489], [5.071, 5.528, 9.512], [2.355, 2.839, 10.146], [10.381, 8.952, 8.825], [7.81, 1.194, 6.575], [5.103, 0.162, 6.612], [3.623, 8.076, 7.158], [0.445, 4.491, 9.491], [10.316, 2.004, 9.314], [5.194, 0.178, 8.22], [0.514, 9.245, 5.555], [6.644, 5.122, 7.163], [0.252, 3.848, 5.663], [9.777, 5.136, 5.902], [2.97, 1.701, 11.111], [1.032, 3.972, 12.566], [8.309, 4.967, 5.18], [2.298, 3.702, 19.178], [5.79, 8.061, 22.937], [5.792, 5.342, 22.753], [2.294, 6.596, 24.334], [2.293, 5.343, 22.753], [9.867, 9.081, 17.063], [10.449, 8.11, 19.189], [5.788, 1.341, 24.326], [0.572, 9.417, 20.808], [4.038, 0.048, 24.691], [2.714, 6.392, 16.538], [7.539, 9.179, 23.223], [0.541, 3.934, 23.24], [2.288, 2.816, 22.944], [6.32, 2.513, 17.275], [7.537, 2.488, 24.76], [9.287, 1.341, 24.328], [9.29, 2.819, 22.947], [7.268, 9.226, 21.131], [4.192, -0.032, 18.152], [0.855, 1.548, 20.558], [7.539, 7.743, 24.756], [2.284, 0.093, 22.739], [9.294, 5.347, 22.759], [9.287, 0.094, 22.74], [2.292, 8.063, 22.936], [0.717, 6.533, 20.244], [0.538, 2.488, 24.762], [5.788, 0.09, 22.738], [6.89, 5.508, 14.069], [4.04, 3.931, 23.233], [2.43, 0.136, 20.679], [1.721, 8.14, 18.137], [9.4, 5.36, 20.652], [4.042, 7.745, 24.755], [2.229, 5.121, 20.498], [1.193, 2.283, 18.531], [5.862, 4.742, 20.408], [8.812, 7.198, 20.021], [3.925, 9.383, 21.137], [5.791, 6.595, 24.335], [4.975, 3.779, 13.918], [0.485, 4.184, 21.126], [4.261, 1.066, 19.934], [7.537, 0.046, 24.695], [4.044, 5.3, 24.708], [4.038, 4.336, 21.131], [7.689, 1.388, 20.648], [4.739, 1.436, 17.056], [4.041, 9.179, 23.219], [6.016, 6.534, 19.745], [0.981, 2.172, 14.43], [7.541, 5.3, 24.713], [5.923, 9.798, 18.951], [9.291, 8.066, 22.945], [6.025, 3.41, 18.93], [9.499, 0.585, 20.584], [5.791, 2.815, 22.941], [0.548, 5.3, 24.716], [2.287, 1.341, 24.327], [8.887, 5.304, 16.216], [6.039, 0.323, 20.724], [7.094, 8.103, 19.323], [7.666, 4.34, 21.145], [0.542, 9.181, 23.221], [0.536, 0.046, 24.696], [9.293, 6.598, 24.341], [8.94, 7.472, 16.084], [7.54, 3.933, 23.238], [7.573, 7.742, 17.434], [4.038, 2.489, 24.756], [0.545, 7.744, 24.755], [9.743, 5.04, 17.47], [8.902, 9.687, 19.179], [4.064, 8.348, 17.543], [10.78, 3.939, 17.332], [9.879, 1.352, 18.578], [0.913, 1.111, 15.551], [8.085, -0.051, 12.928], [7.968, 8.626, 14.635], [4.66, 6.039, 15.039], [9.107, 0.157, 17.491], [2.24, 0.295, 18.653], [2.399, 5.533, 14.135], [1.359, 9.035, 12.616], [3.252, 6.336, 18.988], [3.186, 6.482, 15.068], [7.632, 1.043, 17.22], [10.706, 7.634, 14.87], [1.653, 10.319, 15.046], [8.944, 4.689, 18.749], [6.014, 4.16, 16.091], [5.791, 4.852, 14.763], [7.1, 9.682, 13.96], [1.755, 1.701, 16.638], [2.982, 7.349, 17.913], [9.956, 0.861, 15.867], [1.366, 8.728, 14.342], [10.27, 6.521, 17.654]]}, "run_times": ["melt and quench of 2 cells with the learned potential PET-MAD, 64 runs (171 atoms): 2,592 to 8,457 s each on 4 vCPUs (AMD EPYC, Intel Xeon).", "r²SCAN relaxation, 127 runs (171 atoms): 116 to 1,870 s each on 16 vCPUs (AMD EPYC, Intel Xeon).", "HSE06 single point, 4 runs (171 atoms): 499 to 594 s each on 16 vCPUs (AMD EPYC)."]}